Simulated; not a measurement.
{"fragment": "CH", "formula": "CH", "face": "Al₃Ta(110)", "about": "Part of a network of reactions for the thermal atomic layer deposition of Al3Ta on itself. The slab was cut from the crystal at rev-vdW-DF2's lattice (a = 3.846, c = 8.550 Å), and is 8.1 Å thick, with its lowest 57% of atoms held and Al outermost. In rev-vdW-DF2 it had the lowest surface energy of 23 endings of 9 low-index faces that aren't polar, each in its smallest cell, at chemical potentials midway between those of the film's equilibria with its two neighbouring solids. In rev-vdW-DF2's tests of this slab with Cl, CO and an adatom, a finer k-mesh than the energies' moved an energy of adsorption by up to 0.01 eV (0.7%), a wider cell (where the site was the same) by 0.01 eV (0.6%), and more held layers by 0.04 eV (2.3%), where the percentages are of those energies' mean size.", "method": "Plane-wave PAW DFT. rev-vdW-DF2 made the structures and vibrations, from starts that learned potentials proposed, and r²SCAN+rVV10, optB88-vdW and RPBE are single points on those structures. optB88-vdW is close kin to rev-vdW-DF2, so their agreement shows little, and RPBE has no dispersion, so it binds large fragments too weakly. A star marks what is adsorbed. Each fragment is alone in its cell on a clean face, where a film that grows is crowded and rough. Energies are electronic, with no zero-point energy unless they say so. The slab is Al66Ta18, with its lowest 48 atoms held, in a cell of 1.40 nm² by 22.5 Å, with a dipole correction. Its k-mesh is 2×2 shifted for structures and 3×3 for energies, which are extrapolated from a Gaussian smearing of 0.2 eV. Each energy had a search for lower electronic states. rev-vdW-DF2's also tested for a magnet, and the other methods have spin only where it found one. Free molecules and solids were relaxed in rev-vdW-DF2 too, in cells and meshes of their own, and each method has one cutoff for them and the slab. Atoms count as bonded within 1.22 times the sum of their covalent radii plus 0.1 Å, and hollows of different stacking aren't told apart. Wavenumbers are with the slab held still, so by the reduced mass the stretch of a bond to one of its atoms is too low, by up to about half where that atom is much the lighter.", "search": "The learned potential PET-MAD relaxed 32 starts, which were made by docking it at random sites. It then tried 16 changes to the lowest. Another learned potential relaxed 48 more starts. DFT relaxed 2 of the proposed structures.", "known_errors": ["Against 9 binding energies of H, O and small molecules on Ru, Rh and Ir, derived from measurements, the mean absolute error was 0.33 eV (29% of the mean size) in rev-vdW-DF2, 0.49 (43%) in r²SCAN+rVV10, 0.33 (29%) in optB88-vdW and 0.29 (25%) in RPBE. In rev-vdW-DF2, all of them were too strong. RPBE's error is mostly that of NH₃ and two alkanes, which it binds too weakly or not at all. In rev-vdW-DF2, 7 differences between them of over 0.2 eV (0.61 on average) were 25% off, and 100% had the right sign. So rev-vdW-DF2 missed our pass mark (0.2 eV and 25%, with differences under 50% off and 85% right in sign). Trends between faces are barely tested. No measured case had a halogen, a precursor or a large ligand, or was on Mo or a compound.", "A random 75 early fragments were searched again, about three times as hard and from another seed. In rev-vdW-DF2 that found a state over 0.1 eV lower (3% of a mean formation energy) in 6 of them, by at most 0.8 eV. The larger ones among them had had about 50 to 65 starts on PET-MAD, where later ones have 112."], "formation_energy_eV": {"reaction": "CH4(g) → CH* + 1.5 H2(g)", "rev-vdW-DF2": 1.43, "r²SCAN+rVV10": 1.62, "optB88-vdW": 1.36, "RPBE": 1.81, "range": "0.45 eV, 29% of their mean size (0.26 eV without RPBE)", "signs": "agree"}, "in_rev-vdW-DF2": {"bonded": "C to 2 Al and 1 Ta", "bonds_to_the_slab_Å": {"C1–Al(s)": [1.93, 1.93], "C1–Ta(s)": [2.28]}, "own_bonds_Å": {"C1–H2": 1.09}, "bader_charge_e": -1.83, "bader_charges_e": {"C1": -1.86, "H2": 0.03}, "work_function_eV": {"clean": 4.01, "with_it": 4.07}, "d_band_centre_of_the_bonded_atoms_when_clean_eV": 0.47, "largest_move_of_a_slab_atom_Å": 0.23, "wavenumbers_cm-1": "300 532 544 636 660 3049", "poses_and_their_eV_above_it_on_the_structures_mesh": [["C to 2 Al and 1 Ta", 0.0], ["C to 3 Al and 1 Ta", 0.36]], "structure_Å": "C1 0.00 0.00 0.80; H2 0.00 -0.48 1.78; Ta(s) 0.00 -1.17 -1.16; Al(s) -1.48 1.05 0.15; Al(s) 1.48 1.05 0.15"}, "run_times": ["a search for a fragment's poses with the learned potential PET-MAD (86 atoms): 104 s on 16 vCPUs (AMD EPYC).", "relaxations with a learned potential, and not DFT (86 atoms): 5 s on one shared H100.", "rev-vdW-DF2 relaxation of a slab, 3 runs (84 to 86 atoms): 35 to 67 s each on 16 vCPUs (AMD EPYC).", "rev-vdW-DF2 single point on a slab, with a search for lower electronic states, 3 runs (84 to 86 atoms): 15 to 190 s each on 16 vCPUs (AMD EPYC).", "r²SCAN+rVV10 single point on a slab, with a search for lower electronic states, 2 runs (84 to 86 atoms): 89 to 129 s each on 16 vCPUs (AMD EPYC).", "optB88-vdW single point on a slab, with a search for lower electronic states, 2 runs (84 to 86 atoms): 35 to 43 s each on 16 vCPUs (AMD EPYC).", "RPBE single point on a slab, with a search for lower electronic states, 2 runs (84 to 86 atoms): 25 to 44 s each on 16 vCPUs (AMD EPYC).", "rev-vdW-DF2 force constants of an adsorbate by finite differences in the DFT code (86 atoms): 140 s on 16 vCPUs (AMD EPYC)."]}